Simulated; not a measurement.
{"formula": "CaGa4S7", "space_group": "Pmn2_1", "property": "orbital make-up of the electronic states", "method": {"name": "r²SCAN, with Löwdin's projections of the states", "program": "our DFT code", "known_error": "In our tests on 61 crystals, our DFT code and VASP agreed within 0.05 eV on a centre and 1 point on a share nine times in ten, but another choice of orbitals often changes a share by 10 to 60% of itself, and typically moves a centre by 0.1 eV, or by 0.3 for an early metal's d and 0.7 for a metal's p."}, "notes": ["Our DFT code projects the states on free atoms' orbitals, made orthogonal by Löwdin's method, and our own script averages over energy, so counts and shares are approximate.", "A shell's centre is the mean energy of the middle 80% of its filled states, over all its element's atoms, and its marks are the means around their 10% and 90% points. Its count includes its share of the bonds, so a formally empty shell has one too.", "Energies are from the valence-band top, and states are counted down to −17 eV. A shell may have gaps between its marks, so its centre is a mean and needn't be a level. Weight in a distant band can pull a mark far out, and the centre too.", "The shares of the highest filled and the lowest empty state are means over any states that are degenerate with them. Those within 0.3 eV can differ, since a flatter band nearby can outweigh that state.", "The rest of the states lies in shells that aren't named, such as most elements' outer s, or in no orbital, as between the atoms. Most metals' empty p shells aren't projected on, so their neighbours' counts and shares take in part of that weight.", "The empty d shell of Ca is projected on for the shares, and not for the counts.", "The d shell of Ca is wide enough to take in part of the neighbours' states, so its weight in the filled states can be too high.", "The remaining notes are on the crystal's structure and ground state.", "The gap in r²SCAN is typically 20 to 30% too narrow, by our tests."], "values": {"filled_shells": {"Ga 4s": {"electrons_per_atom": 1.0, "centre_eV": -7.19, "lower_mark_eV": -13.0, "upper_mark_eV": -3.8}, "Ga 4p": {"electrons_per_atom": 1.7, "centre_eV": null, "lower_mark_eV": null, "upper_mark_eV": -1.4}, "S 3p": {"electrons_per_atom": 4.7, "centre_eV": -1.92, "lower_mark_eV": -5.0, "upper_mark_eV": -0.4}}, "shares_within_0.3_eV_of_the_valence_band_top_percent": {"S 3p": 92, "Ca 3d": 2, "Ga 4p": 2, "the rest": 3}, "shares_within_0.3_eV_of_the_conduction_band_bottom_percent": {"Ga 4s": 30, "Ca 3d": 21, "S 3p": 21, "Ga 4p": 13, "the rest": 15}, "shares_of_the_highest_filled_state_percent": {"S 3p": 92, "Ca 3d": 3, "Ga 4p": 2, "the rest": 3}, "shares_of_the_lowest_empty_state_percent": {"Ga 4s": 34, "S 3p": 20, "Ca 3d": 14, "Ga 4p": 7, "the rest": 26}}, "structure": {"cell": {"a": 15.043, "b": 6.261, "c": 6.08}, "sites": [["Ca", "2a", 0, 0.0802, 0], ["Ga", "4b", 0.1209, 0.6512, 0.2265], ["Ga", "4b", 0.2491, 0.8336, 0.7377], ["S", "2a", 0, 0.8192, 0.3668], ["S", "4b", 0.1158, 0.7246, 0.86], ["S", "4b", 0.1168, 0.303, 0.3202], ["S", "4b", 0.249, 0.8128, 0.3539]], "relaxed_in": "r²SCAN", "starting_structure": "a calculated one from the Alexandria database"}, "ground_state": {"method": "r²SCAN", "program": "our DFT code", "energy_above_hull_meV_per_atom": 50, "magnetic_order": "none"}, "notes_on_the_results": {"notes": ["Part of Ga 4p lies far down, among the s bands, which pull its lower mark down to −12.5 eV, and can pull its centre too, which comes out at −5.69 eV, so neither is given as a value."]}, "run_times": {"this_property": ["Our DFT code, r²SCAN single point with density of states, 2 runs (24 atoms, 48 k-points, 324-point k-mesh for the density of states): 85 to 98 s each on 16 vCPUs (AMD EPYC).", "Of these, the runs added for the analysis of the shells (methods run: r²SCAN) used 26 vCPU-minutes.", "Of these, the runs added for the analysis of the band edges (methods run: r²SCAN) used 23 vCPU-minutes.", "A calculation may also rest on runs that weren't added for it."]}}